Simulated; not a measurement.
{"formula": "RhInGe", "space_group": "P-62m", "property": "band gap", "method": {"name": "HSE06, without phonons or spin–orbit coupling", "program": "dft", "known_error": "In our tests HSE06 closed several narrow gaps, of up to 0.3 eV, and an optical one of 0.75 eV. A zero can also be false where the real crystal has a lower symmetry."}, "structure": {"cell": {"a": 6.999, "c": 3.659}, "sites": [["Rh", "1a", 0, 0, 0], ["Rh", "2d", "1/3", "2/3", 0.5], ["In", "3f", 0.3934, 0, 0], ["Ge", "3g", 0.7375, 0, 0.5]], "relaxed_in": "r²SCAN", "starting_structure": "a calculated one from the Alexandria database"}, "values": {"band_gap_eV": 0.0, "band_gap_with_spin_orbit_eV": null}, "ground_state": {"method": "r²SCAN", "program": "dft", "energy_above_hull_meV_per_atom": 129, "band_gap_eV": 0.0, "magnetic_order": "none"}, "notes_on_the_results": {"notes": ["HSE06 with spin–orbit coupling wasn't run, since so plain a metal would have no gap with it either."]}, "run_times": {"this_property": ["HSE06 single point with band energies (9 atoms, 128 k-points, bands at 8 k-points): 48 s on 16 vCPUs (AMD EPYC)."]}}